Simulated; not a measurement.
{"formula": "Ti5Si2P", "space_group": "I4/mcm", "property": "orbital make-up of the electronic states", "method": {"name": "r²SCAN, with Löwdin's projections of the states", "program": "our DFT code", "known_error": "In our tests on 61 crystals, our DFT code and VASP agreed within 0.05 eV on a centre and 1 point on a share nine times in ten, but another choice of orbitals often changes a share by 10 to 60% of itself, and typically moves a centre by 0.1 eV, or by 0.3 for an early metal's d and 0.7 for a metal's p."}, "notes": ["Our DFT code projects the states on free atoms' orbitals, made orthogonal by Löwdin's method, and our own script averages over energy, so counts and shares are approximate.", "A shell's centre is the mean energy of the middle 80% of its filled states, over all its element's atoms, and its marks are the means around their 10% and 90% points. Its count includes its share of the bonds, so a formally empty shell has one too.", "Energies are from the Fermi level, and states are counted down to −17 eV. A shell may have gaps between its marks, so its centre is a mean and needn't be a level. Weight in a distant band can pull a mark far out, and the centre too.", "Densities of states are of both spins, and are converged to about 5%, except beside narrow peaks and in dips. Those at the Fermi level are averaged over about 0.1 eV, so beside a steep edge they take in its tail.", "The rest of the states lies in shells that aren't named, such as most elements' outer s, or in no orbital, as between the atoms. Most metals' empty p shells aren't projected on, so their neighbours' counts and shares take in part of that weight."], "values": {"filled_shells": {"Ti 3d": {"electrons_per_atom": 3.0, "centre_eV": -1.45, "lower_mark_eV": -4.8, "upper_mark_eV": -0.2}, "Si 3p": {"electrons_per_atom": 3.1, "centre_eV": -3.21, "lower_mark_eV": -6.3, "upper_mark_eV": -1.4}, "P 3p": {"electrons_per_atom": 3.9, "centre_eV": -3.95, "lower_mark_eV": -5.2, "upper_mark_eV": -2.4}}, "states_at_the_fermi_level_per_eV_per_atom": 0.77, "mean_states_per_eV_per_atom_in_ranges_from_the_fermi_level": {"−1.5 to 0 eV": 0.91, "−0.3 to 0 eV": 1.12, "0 to 0.3 eV": 0.62, "0 to 1.5 eV": 0.5}, "shares_at_the_fermi_level_percent": {"Ti 3d": 85, "Si 3p": 5, "P 3p": 1, "the rest": 9}, "states_at_the_fermi_level_per_eV_per_atom_of_its_element": {"Ti 3d": 1.05, "Si 3p": 0.14, "P 3p": 0.055}}, "structure": {"cell": {"a": 6.442, "c": 11.516}, "sites": [["Ti", "4c", 0, 0, 0], ["Ti", "16l", 0.1648, 0.6648, 0.1521], ["Si", "8h", 0.3686, 0.8686, 0], ["P", "4a", 0, 0, 0.25]], "relaxed_in": "r²SCAN", "starting_structure": "a calculated one from the Alexandria database"}, "ground_state": {"method": "r²SCAN", "program": "our DFT code", "energy_above_hull_meV_per_atom": 49, "magnetic_order": "none"}, "notes_on_the_results": {"notes": ["Within 1.5 eV of the Fermi level the density of states, per eV and atom and averaged over about 0.1 eV, is highest (1.53) at −0.45 eV. It stays above half of that from −0.83 to +0.03 eV. Within 1.5 eV of the Fermi level it is lowest (0.19) at the lower end of that range."]}, "run_times": {"this_property": ["Our DFT code, r²SCAN single point with density of states (16 atoms, 7×7×7 k-mesh, 12×12×12 k-mesh for the density of states): 28 s on 16 vCPUs (AMD EPYC)."]}}